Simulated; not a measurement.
{"formula": "C2H8Cl2MnN4O2", "space_group": "Iba2", "property": "orbital make-up of the electronic states", "method": {"name": "r²SCAN+rVV10, with Löwdin's projections of the states", "program": "our DFT code", "known_error": "In our tests on 61 crystals, our DFT code and VASP agreed within 0.05 eV on a centre and 1 point on a share nine times in ten, but another choice of orbitals often changes a share by 10 to 60% of itself, and typically moves a centre by 0.1 eV, or by 0.3 for an early metal's d and 0.7 for a metal's p."}, "notes": ["Our DFT code projects the states on free atoms' orbitals, made orthogonal by Löwdin's method, and our own script averages over energy, so counts and shares are approximate.", "A shell's centre is the mean energy of the middle 80% of its filled states, over all its element's atoms, and its marks are the means around their 10% and 90% points. Its count includes its share of the bonds, so a formally empty shell has one too.", "Energies are from the valence-band top, and states are counted down to −12 eV. A shell may have gaps between its marks, so its centre is a mean and needn't be a level. Weight in a distant band can pull a mark far out, and the centre too.", "The shares of the highest filled and the lowest empty state are means over any states that are degenerate with them. Those within 0.3 eV can differ, since a flatter band nearby can outweigh that state.", "The rest of the states lies in shells that aren't named, such as most elements' outer s, or in no orbital, as between the atoms. Most metals' empty p shells aren't projected on, so their neighbours' counts and shares take in part of that weight.", "The remaining notes are on the crystal's structure and ground state.", "Without a U, the gap in r²SCAN+rVV10 of a compound with moments on an open d shell can be several times too narrow.", "r²SCAN+rVV10 can choose the wrong magnetic order, or give one to a crystal that really has none."], "caution": "Some of these results are doubtful; see the notes after them.", "values": {"filled_shells": {"Mn 3d": {"electrons_per_atom": 5.2, "centre_eV": -1.97, "lower_mark_eV": -4.0, "upper_mark_eV": -0.2}, "C 2p": {"electrons_per_atom": 1.6, "centre_eV": -7.47, "lower_mark_eV": -9.8, "upper_mark_eV": -6.0}, "O 2p": {"electrons_per_atom": 4.8, "centre_eV": -4.47, "lower_mark_eV": -8.5, "upper_mark_eV": -2.1}, "N 2p": {"electrons_per_atom": 4.2, "centre_eV": -6.34, "lower_mark_eV": -10.6, "upper_mark_eV": -1.9}, "H 1s": {"electrons_per_atom": 0.5, "centre_eV": -8.77, "lower_mark_eV": -11.4, "upper_mark_eV": -6.6}, "Cl 3p": {"electrons_per_atom": 5.7, "centre_eV": -2.99, "lower_mark_eV": -4.1, "upper_mark_eV": -1.6}}, "shares_within_0.3_eV_of_the_valence_band_top_percent": {"Mn 3d": 61, "Cl 3p": 16, "O 2p": 15, "N 2p": 3, "C 2p": 1, "the rest": 4}, "shares_within_0.3_eV_of_the_conduction_band_bottom_percent": {"Mn 3d": 87, "C 2p": 3, "N 2p": 2, "Cl 3p": 2, "H 1s": 1, "the rest": 5}, "shares_of_the_highest_filled_state_percent": {"Mn 3d": 60, "Cl 3p": 16, "O 2p": 16, "N 2p": 3, "C 2p": 1, "the rest": 4}, "shares_of_the_lowest_empty_state_percent": {"Mn 3d": 90, "Cl 3p": 2, "H 1s": 1, "the rest": 7}}, "structure": {"cell": {"a": 8.901, "b": 12.64, "c": 7.122}, "sites": [["Mn", "4a", 0, 0, 0.0004], ["C", "8c", 0.0717, 0.2411, 0.0105], ["O", "8c", 0.0207, 0.165, 0.5097], ["N", "8c", 0.0352, 0.3323, 0.0955], ["N", "8c", 0.2034, 0.2344, 0.9213], ["H", "8c", 0.0645, 0.3377, 0.6622], ["H", "8c", 0.1064, 0.3947, 0.0983], ["H", "8c", 0.2294, 0.1629, 0.866], ["H", "8c", 0.2117, 0.2133, 0.4453], ["Cl", "8c", 0.2076, 0.0108, 0.2486]], "relaxed_in": "r²SCAN+rVV10", "starting_structure": "a measured one from the Crystallography Open Database"}, "ground_state": {"method": "r²SCAN+rVV10", "program": "our DFT code", "energy_above_hull_meV_per_atom": 25, "magnetic_order": "antiferromagnetic"}, "notes_on_the_results": {"notes": ["What a shell has below the lowest energy that is counted, as in the 2s bands of N, O and F, is left out, so its count can be short. That limit may run through a band here, so the marks and centres of N 2p and H 1s may depend on it.", "The remaining notes are on the crystal's structure and ground state.", "Its volume ends 5% smaller than in the measured structure from which it began. The calculation leaves out thermal and zero-point expansion."]}, "run_times": {"this_property": ["Our DFT code, r²SCAN+rVV10 single point with density of states (38 atoms, 5×5×5 k-mesh, 10×10×10 k-mesh for the density of states, spin-polarised): 5.9 min on 16 vCPUs (AMD EPYC)."]}}